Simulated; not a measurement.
{"formula": "BaAlSn3", "space_group": "I4mm", "property": "electric field gradients and quadrupole couplings", "method": {"name": "r²SCAN", "program": "dft", "known_error": "In our tests on 74 crystals, 83 quadrupole couplings of various elements lay typically 10% from the measured ones, and within 25% four times in five, though small ones can be far off."}, "notes": ["The gradients are for atoms at rest. Vzz is the tensor's principal value of largest size. A coupling is the size of eQVzz/h, for the isotope's tabulated quadrupole moment Q (Stone, IAEA, INDC(NDS)-0833, 2021). A site's number counts its element's sites in the structure's order.", "Spin–orbit coupling is left out, which can move the gradients at and beside Sn. In our tests it moved some heavy elements' by next to nothing, and Bi's in Bi₂Se₃ by over half.", "The remaining notes are on the crystal's structure and ground state.", "r²SCAN puts grey tin, the reference for Sn, about 0.1 eV per atom too far below white tin, the metal (against the real difference in Mehl et al., arXiv:2010.07168). So a metal's formation energy can be about 0.1 eV too high for each Sn atom, as our fit to measured intermetallics also finds, with a wide scatter. That changes its energy above the hull only where elemental Sn is a competing phase."], "caution": "Some of these results are doubtful; see the notes after them.", "values": {"sites": {"Ba": {"Vzz_1e21_V_per_m2": -3.56, "asymmetry": 0.0, "isotope": "137Ba", "quadrupole_coupling_size_MHz": 20.3, "highest_NQR_line_MHz": 10.2}, "Al": {"Vzz_1e21_V_per_m2": -0.42, "asymmetry": 0.0, "Vzz_axis": "along c (towards a neighbouring Sn)", "isotope": "27Al", "quadrupole_coupling_size_MHz": 1.48, "highest_NQR_line_MHz": 0.445}, "Sn1": {"Vzz_1e21_V_per_m2": -11.7, "asymmetry": 0.0}, "Sn2": {"Vzz_1e21_V_per_m2": 15.3, "asymmetry": 0.87}}}, "structure": {"cell": {"a": 5.334, "c": 10.448}, "sites": [["Ba", "2a", 0, 0, 0], ["Al", "2a", 0, 0, 0.3536], ["Sn", "2a", 0, 0, 0.6182], ["Sn", "4b", 0, 0.5, 0.2512]], "relaxed_in": "r²SCAN", "starting_structure": "a calculated one from the Alexandria database"}, "ground_state": {"method": "r²SCAN", "program": "dft", "energy_above_hull_meV_per_atom": 58, "magnetic_order": "none"}, "notes_on_the_results": {"notes": ["By Löwdin's projections, Al's p orbital along the axis of Vzz holds 0.72 electrons, and the two across it 0.71 each on average. These counts move charge from anions to cations, so they compare only between sites with like neighbours, and to about 0.03 electron. In our tests an imbalance of under 0.2 electron followed the gradient poorly.", "At Ba, Sn1 and Sn2, a coarser mesh of k-points may change the gradient by up to a quarter, or by 0.04 × 10²¹ V/m² where it is small.", "Where the asymmetry is near 1, Vzz's sign and axis say little.", "The remaining notes are on the crystal's structure and ground state.", "The crystal's relaxation began in space group Fmm2 with 5 atoms in the primitive cell, and ended within 0.03 Å of the higher symmetry of space group I4mm."]}, "run_times": {"this_property": ["r²SCAN single point with electric field gradients (5 atoms, 15×15×15 k-mesh): 9 s on 16 vCPUs (AMD EPYC).", "r²SCAN single point with electric field gradients (5 atoms, 1,440 k-points): 48 s on 4 vCPUs (Intel Xeon).", "r²SCAN single point (5 atoms, 600 k-points): 23 s on 4 vCPUs (Intel Xeon).", "Together these used 7.1 vCPU-minutes."]}}